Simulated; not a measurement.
{"formula": "Gd4Si3S12", "space_group": "R3c", "property": "Mössbauer parameters", "of": {"nucleus": "155Gd"}, "method": {"name": "r²SCAN", "program": "dft", "known_error": "In our tests its isomer shifts missed 17 measured ones by 0.02 mm/s on average, of a range of 0.7."}, "notes": ["The parameters are for atoms at rest. Velocities are for the γ ray of 86.5 keV. The coupling is eQVzz, for the ground level's tabulated quadrupole moment Q of +1270 mb (Stone, IAEA, INDC(NDS)-0833, 2021). A site's number counts its element's sites in the structure's order.", "The isomer shift is against a source in SmPd₃, from the density at the nucleus by a straight line that is fitted to the measured shifts of 17 sites. Thirteen of those sites are in closely related silicides, and none is in an oxide. In our tests on three metals, Vzz was 0.4 to 1.6 times the measured one.", "Spin–orbit coupling is left out, which can move the gradients at and beside Gd. In our tests it moved some heavy elements' by next to nothing, and Bi's in Bi₂Se₃ by over half.", "The gradients are those of the magnetic state, whose order, uneven filling of the orbitals or slight distortion can give a site a gradient or an asymmetry that the structure's symmetry forbids.", "Where the asymmetry is near 1, the signs and Vzz's axis say little.", "The remaining notes are on the crystal's structure and ground state.", "A real form can lie above another if it is made at high pressure or temperature. DFT can also misrank two forms, as r²SCAN puts rutile above anatase, and hcp Co above bcc.", "The gap in r²SCAN is typically 20 to 30% too narrow, by our tests.", "r²SCAN can choose the wrong magnetic order, or give one to a crystal that really has none."], "caution": "The crystal's structure or ground state is in some doubt; see the notes after the results.", "structure": {"cell": {"a": 19.02, "c": 7.794}, "sites": [["Gd", "6a", 0, 0, 0], ["Gd", "18b", 0.006, 0.234, 0.2152], ["Si", "18b", 0.1474, 0.4676, 0.3296], ["S", "18b", 0.0652, 0.3982, 0.5275], ["S", "18b", 0.0856, 0.203, 0.5107], ["S", "18b", 0.1244, 0.0619, 0.2491], ["S", "18b", 0.151, 0.3802, 0.1685]], "relaxed_in": "r²SCAN", "starting_structure": "a calculated one from the Materials Project"}, "values": {"sites": {"Gd1": {"isomer_shift_mm_per_s": 0.59, "quadrupole_coupling_mm_per_s": -4.59, "Vzz_1e21_V_per_m2": -10.4, "asymmetry": 0.0, "Vzz_axis": "along c"}, "Gd2": {"isomer_shift_mm_per_s": 0.6, "quadrupole_coupling_mm_per_s": 5.74, "Vzz_1e21_V_per_m2": 13.0, "asymmetry": 0.9, "Vzz_axis": "at 53° to its shortest bond (to S)"}}, "mean_isomer_shift_mm_per_s": 0.6}, "ground_state": {"method": "r²SCAN", "program": "dft", "energy_above_hull_meV_per_atom": 15, "magnetic_order": "antiferromagnetic", "kind_of_order_is_decided_in_this_method": false}, "notes_on_the_results": {"notes": ["No hyperfine field is given, since in our tests at Eu and Gd its contact part was 3 to 8 times the whole measured field.", "The remaining notes are on the crystal's structure and ground state.", "The crystal lies 15 meV per atom above another structure of this formula, a measured one (COD 1535101) in space group P2_1/c.", "The magnetic order is undecided, since the lowest states are too close to rank with confidence."]}, "run_times": {"this_property": ["r²SCAN single point with electric field gradients (38 atoms, 80 k-points, spin-polarised): 7.6 min on 16 vCPUs (AMD EPYC)."]}}